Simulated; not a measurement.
{"formula": "SrLa2Pt", "space_group": "R-3m", "property": "Bader charges", "method": {"name": "r²SCAN, with Bader's analysis of the density", "program": "our DFT code", "known_error": "In our tests on over 100 crystals, our DFT code's and VASP's mean charges of an element differed by 0.01 e in the median, and by about 0.3 e at most, in perchlorates, where our DFT code's match a calculation with all the electrons."}, "notes": ["A Bader charge is not an oxidation state: in a salt it's usually smaller, and in an alloy it also counts how the atoms share the space.", "Our own script averages the atoms' charges, and gives any maximum of the density on a bond between two like atoms of a non-metal or metalloid to those atoms.", "The values leave out spin–orbit coupling."], "caution": "Some of these results are doubtful; see the notes after them.", "structure": {"cell": {"a": 4.266, "c": 31.215}, "sites": [["Sr", "3a", 0, 0, 0], ["La", "6c", 0, 0, 0.2177], ["Pt", "3b", 0, 0, 0.5]], "relaxed_in": "r²SCAN", "starting_structure": "a calculated one from the Alexandria database"}, "values": {"mean_charges_e": null}, "ground_state": {"method": "r²SCAN", "program": "our DFT code", "energy_above_hull_meV_per_atom": 87, "magnetic_order": "ferromagnetic", "kind_of_order_is_decided_in_this_method": false}, "notes_on_the_results": {"notes": ["A run for this analysis departs from the ground state's: a moment differs by 0.93 μB. So one of the two isn't converged, or they are in different states. For that reason its figures, which follow, don't count as the crystal's values.", "Bader charges, in e, as each element's mean: Sr +0.34, La +0.83 and Pt −2.00.", "The atoms' regions have mean volumes, in Å³, of: Sr 47.8, La 40.0 and Pt 36.0.", "The remaining notes are on the crystal's structure and ground state.", "The magnetic order is undecided, since a rougher run with opposed spins, which are slight within the atomic spheres, ended near or below parallel spins and wasn't followed up. DFT often gives a metal weak moments that the real one lacks, so this one's may not be real."]}, "run_times": {"this_property": ["Our DFT code, r²SCAN single point with Bader charges, 2 runs (4 atoms, 1,728 k-points, spin-polarised): 3.4 to 5.4 min each on 16 vCPUs (Intel Xeon)."]}}